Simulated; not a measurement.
{"material": "amorphous SiO₂/largely crystalline HfO₂ with an oxide layer of 50% C and 50% Sr", "family": "dipole layers between amorphous silica and largely crystalline hafnia", "design": {"dopant": "C", "codopant": "Sr", "share": 50}, "added_cations_1e14_per_cm2": {"C": 3.63, "Sr": 3.63}, "method": "Learned potentials made this structure. NEP89 quenched the two films, and PET-MAD relaxed them, and then, with every mass set to 25 u, melted the middle of the stack at 5000 K, held it at 3200 K for 4.5 ps, cooled it to 1400 K in 9 ps and then to 100 K, and relaxed it. r²SCAN at 500 eV (PAW, Γ point, dipole correction) then relaxed it for up to 12 steps, towards 0.12 eV/Å. Atoms tagged 0 stayed where the potentials put them, and those tagged 2 moved as one body. The undoped stacks' and crystalline oxides' values were calculated beforehand in the DFT code, with the same PAW files. A threshold shift is the vacuum step of a blank, which is the same stack with a layer of HfO₂, less this stack's. In trials with C alone, no chain of bonds joined the silica to the hafnia in 12 of 16 cells. The shift of such a cell is that of two separate faces with the oxide between them, and not of a bonded gate stack. About half of the carbon was free CO₂.", "check_against_measurements": "This method missed its check: for six elements, differences between mean shifts were 0.32 V off, where 0.25 was allowed and predicting no change gives 0.44. That supports a large change's direction, and not its size. The other quantities are unchecked. No measured shift was compared for C. Measured with Sr alone, in other stacks: the most negative of five caps of unknown dose (Kirsch et al., Applied Physics Letters, 2008), whose shifts were 0.25 to 0.6 V in size (Sivasubramani et al., VLSI Symposium 2007).", "limits": "There is no silicon channel, gate metal or fixed charge, and the layer was put at the interface by hand. The potentials have no explicit long-range electrostatics. PET-MAD's energies favour large dipoles more than r²SCAN's do, so it probably exaggerates differences between layers. The slab's free faces can set its gap. The melt's height is fixed by an assumed volume for each oxide, which the added thickness mostly repeats.", "note": "This is one small glass. Its step scatters from glass to glass by 0.6 to 1.2 V, depending on the layer, so only the mean of many is a prediction. A state's shares are as the DFT code divides it among the atoms, and another division would give other shares.", "zero_of_the_shifts": "The blank only adds HfO₂ to HfO₂, which should shift nothing, yet its vacuum step lies 0.26 ± 0.05 V from that of the stack with no layer, for an unknown cause. So the zero of these shifts is unsure by about that much, and those from the blank were mostly more negative than the measured ones.", "threshold_shift_of_all_cells_V": {"mean": -0.908, "standard_error": 0.102, "cells": 125, "mean_from_the_stack_with_no_layer": -0.639}, "r2SCAN": {"vacuum_step_hafnia_less_silica_eV": 1.068, "slab_gap_eV": 2.524, "highest_filled_state_shares": {"Si": 0.0, "O": 0.96, "Hf": 0.03, "Sr": 0.01, "C": 0.0}, "lowest_empty_state_shares": {"Si": 0.29, "O": 0.69, "Hf": 0.0, "Sr": 0.01, "C": 0.01}, "threshold_shift_V": -2.909, "largest_force_left_eV_per_angstrom": 1.563, "dopants": {"C": {"effective_coordination_number": 2.6, "oxygen_bond_angstrom": 1.254, "share_of_its_oxygens_on_Si": 0.18, "share_of_its_oxygens_on_Hf": 0.09}, "Sr": {"effective_coordination_number": 5.48, "oxygen_bond_angstrom": 2.519, "share_of_its_oxygens_on_Si": 0.11, "share_of_its_oxygens_on_Hf": 0.53}}, "Si_O_Si_bridges": 47, "oxygens_on_one_Si": 2, "O_O_bonds": 0}, "structure_from_the_learned_potentials": {"cell_angstrom": [10.5, 10.5, 30.0], "elements": "Si O O O O Si Si O O O Si O Si O O Si Si O Si Si O O O O O O O Si O O Si O O O O O O O Si O Si Si O O Si O Si O O O O Si O O O O Si O O O Si O O Si O O Si O O Si Si Si O O O O Hf O O Hf Hf O O O O O Hf O O O O O Hf O O O Hf O O O O O O Hf O O Hf Hf Hf O O O O O Hf O O Hf Hf Hf O O Hf O O Hf O O O O Hf Hf O O Hf O Hf O Hf Hf O Hf Hf O O O Sr O O C O C C O O O O Sr Sr O C Sr O O", "tags": "11111010010010001101010101001101001111001001101010010010000111100101101111211121121112111212112221221111212212122111111222222121212211222212222211111111111111111111", "positions_angstrom": [[0.292, 2.885, 11.808], [9.743, 5.66, 10.791], [2.663, 8.421, 11.061], [7.229, 8.842, 12.448], [0.871, 6.642, 12.83], [1.683, 9.349, 6.023], [9.244, 6.723, 9.683], [3.358, 4.165, 8.618], [4.925, 0.256, 5.78], [8.502, 7.913, 10.457], [9.61, 0.079, 6.207], [5.833, 0.377, 8.247], [3.196, 1.95, 11.448], [0.012, 7.313, 8.899], [5.95, 8.423, 5.451], [5.747, 9.278, 8.517], [8.453, 2.163, 10.101], [0.128, 1.295, 12.259], [7.364, 8.308, 6.295], [6.113, 2.172, 12.037], [2.105, 6.207, 7.866], [1.85, 5.735, 10.57], [8.967, 1.576, 6.029], [8.764, 0.61, 10.524], [4.511, 8.769, 7.572], [5.714, 9.048, 10.128], [7.072, 8.589, 7.878], [4.584, 9.181, 5.978], [6.127, 0.596, 11.784], [3.661, 3.284, 17.107], [1.116, 0.447, 8.328], [1.917, 2.959, 11.623], [8.209, 4.13, 6.719], [3.106, 8.949, 5.3], [2.076, 6.513, 15.11], [3.4, 6.524, 12.659], [3.507, 1.769, 9.882], [4.55, 2.646, 12.011], [8.014, 2.541, 6.951], [8.266, 6.064, 8.62], [10.106, 5.769, 12.354], [0.682, 6.831, 7.494], [0.907, 7.991, 6.416], [9.896, 9.332, 12.102], [5.979, 9.513, 11.662], [1.533, 2.036, 8.313], [8.643, 8.226, 12.027], [8.243, 2.182, 8.523], [3.962, 6.404, 9.819], [2.145, 10.183, 7.335], [6.48, 2.259, 6.543], [10.2, 0.154, 11.127], [10.131, 0.107, 7.764], [10.202, 5.732, 6.838], [7.18, 2.756, 10.947], [7.892, 6.78, 6.126], [8.597, 5.654, 7.07], [3.987, 2.076, 7.353], [8.492, 9.428, 5.887], [10.339, 4.17, 12.79], [3.037, 6.823, 11.08], [4.692, 9.106, 12.553], [9.834, 2.971, 10.497], [5.31, 1.259, 6.984], [0.48, 10.253, 5.329], [2.887, 0.478, 12.114], [3.064, 2.584, 8.551], [0.85, 0.052, 9.956], [2.298, 8.762, 13.592], [2.675, 5.5, 9.186], [3.13, 9.392, 12.299], [2.203, 7.101, 13.609], [1.536, 0.415, 18.871], [4.779, 3.099, 19.726], [1.964, 9.299, 22.887], [1.086, 1.356, 15.766], [7.107, 9.454, 19.337], [5.708, 0.46, 19.019], [8.962, 9.299, 22.885], [3.711, 9.855, 19.07], [1.864, 6.687, 20.551], [3.714, 8.973, 24.699], [5.08, 8.456, 19.573], [1.903, 5.521, 18.956], [9.31, 2.559, 18.734], [1.96, 1.327, 22.685], [2.145, 1.888, 17.34], [0.26, 5.358, 21.008], [3.715, 5.736, 20.971], [5.463, 4.048, 22.885], [0.131, 2.694, 20.886], [8.964, 4.051, 22.888], [5.641, 6.547, 20.425], [2.209, 8.433, 19.43], [3.713, 1.28, 24.639], [0.212, 6.532, 24.65], [3.715, 10.412, 23.169], [6.46, 2.635, 13.57], [7.213, 6.531, 24.645], [1.964, 4.051, 22.884], [8.917, 10.407, 19.147], [7.19, 0.08, 21.08], [3.621, 0.405, 20.853], [5.703, 1.688, 20.659], [0.216, 3.721, 24.698], [3.646, 0.406, 17.372], [5.463, 7.827, 24.275], [0.212, 10.414, 23.17], [0.156, 3.984, 19.178], [7.212, 3.721, 24.7], [7.15, 0.289, 16.09], [0.212, 8.975, 24.698], [8.961, 1.327, 22.688], [2.227, 2.916, 19.396], [3.668, 4.42, 18.767], [7.349, 2.661, 20.687], [0.199, 0.104, 21.064], [8.951, 1.566, 20.422], [9.025, 6.57, 20.432], [8.962, 7.827, 24.276], [8.964, 6.578, 22.691], [3.714, 6.531, 24.647], [5.462, 2.576, 24.275], [5.461, 1.326, 22.689], [0.213, 1.281, 24.642], [1.728, 1.492, 20.642], [7.211, 8.972, 24.7], [9.2, 5.352, 18.842], [5.461, 6.574, 22.692], [5.229, 5.682, 18.708], [8.963, 2.576, 24.274], [1.962, 7.828, 24.279], [7.357, 7.798, 20.376], [7.24, 5.455, 21.065], [0.214, 5.166, 23.176], [5.464, 9.298, 22.883], [3.714, 5.165, 23.174], [7.214, 1.28, 24.646], [0.188, 9.272, 19.476], [7.214, 5.163, 23.173], [1.962, 6.578, 22.694], [1.963, 2.576, 24.271], [7.214, 10.414, 23.172], [3.713, 3.722, 24.699], [0.503, 7.874, 15.971], [0.901, 3.526, 17.38], [0.065, 10.082, 14.714], [0.017, 5.733, 15.609], [7.066, 8.897, 17.282], [0.788, 6.717, 15.617], [8.577, 1.936, 13.891], [7.559, 9.628, 16.283], [7.578, 2.539, 14.337], [7.492, 3.131, 15.448], [8.471, 9.066, 15.57], [8.935, 6.846, 12.882], [6.188, 5.639, 12.082], [10.005, 3.222, 15.649], [5.695, 1.964, 17.087], [9.428, 7.92, 18.754], [6.172, 5.876, 13.218], [8.547, 6.842, 16.912], [6.173, 6.112, 14.354], [0.163, 7.881, 20.922]]}, "structure_after_r2SCAN": {"cell_angstrom": [10.5, 10.5, 30.0], "elements": "Si O O O O Si Si O O O Si O Si O O Si Si O Si Si O O O O O O O Si O O Si O O O O O O O Si O Si Si O O Si O Si O O O O Si O O O O Si O O O Si O O Si O O Si O O Si Si Si O O O O Hf O O Hf Hf O O O O O Hf O O O O O Hf O O O Hf O O O O O O Hf O O Hf Hf Hf O O O O O Hf O O Hf Hf Hf O O Hf O O Hf O O O O Hf Hf O O Hf O Hf O Hf Hf O Hf Hf O O O Sr O O C O C C O O O O Sr Sr O C Sr O O", "tags": "11111010010010001101010101001101001111001001101010010010000111100101101111211121121112111212112221221111212212122111111222222121212211222212222211111111111111111111", "positions_angstrom": [[0.28, 2.927, 11.854], [9.718, 5.695, 10.795], [2.705, 8.424, 11.032], [7.276, 8.918, 12.432], [0.883, 6.788, 12.717], [1.683, 9.349, 6.023], [9.23, 6.748, 9.691], [3.358, 4.165, 8.618], [4.925, 0.256, 5.78], [8.503, 7.952, 10.449], [9.61, 0.079, 6.207], [5.833, 0.377, 8.247], [3.18, 1.946, 11.432], [0.012, 7.313, 8.899], [5.95, 8.423, 5.451], [5.747, 9.278, 8.517], [8.448, 2.189, 10.116], [0.144, 1.316, 12.275], [7.364, 8.308, 6.295], [6.088, 2.202, 12.004], [2.105, 6.207, 7.866], [1.832, 5.739, 10.549], [8.967, 1.576, 6.029], [8.775, 0.64, 10.532], [4.511, 8.769, 7.572], [5.73, 9.043, 10.117], [7.072, 8.589, 7.878], [4.584, 9.181, 5.978], [6.1, 0.627, 11.711], [3.972, 3.982, 16.855], [1.116, 0.447, 8.328], [1.902, 2.941, 11.574], [8.209, 4.13, 6.719], [3.106, 8.949, 5.3], [1.995, 6.48, 15.058], [3.394, 6.507, 12.651], [3.5, 1.741, 9.861], [4.524, 2.664, 11.967], [8.014, 2.541, 6.951], [8.266, 6.064, 8.62], [10.134, 5.832, 12.352], [0.682, 6.831, 7.494], [0.907, 7.991, 6.416], [9.948, 9.352, 12.063], [6.009, 9.541, 11.648], [1.533, 2.036, 8.313], [8.686, 8.276, 12.024], [8.243, 2.182, 8.523], [3.96, 6.387, 9.827], [2.145, 10.183, 7.335], [6.48, 2.259, 6.543], [10.214, 0.191, 11.137], [10.131, 0.107, 7.764], [10.202, 5.732, 6.838], [7.138, 2.784, 10.892], [7.892, 6.78, 6.126], [8.597, 5.654, 7.07], [3.987, 2.076, 7.353], [8.492, 9.428, 5.887], [10.471, 4.278, 12.747], [3.026, 6.814, 11.087], [4.733, 9.107, 12.535], [9.813, 2.995, 10.532], [5.31, 1.259, 6.984], [0.48, 10.253, 5.329], [2.895, 0.469, 12.107], [3.064, 2.584, 8.551], [0.856, 0.068, 9.945], [2.368, 8.765, 13.578], [2.675, 5.5, 9.186], [3.174, 9.383, 12.277], [2.196, 7.101, 13.596], [1.862, 1.153, 18.687], [5.249, 3.662, 19.29], [2.347, 10.015, 22.698], [1.301, 1.723, 15.775], [7.612, 10.103, 19.195], [6.12, 1.064, 18.852], [9.345, 10.015, 22.697], [4.136, 10.502, 18.896], [2.236, 7.374, 20.34], [4.097, 9.689, 24.511], [5.458, 9.078, 19.331], [2.295, 6.21, 18.73], [9.509, 3.453, 18.589], [2.342, 2.043, 22.497], [2.472, 2.546, 17.158], [0.649, 6.079, 20.822], [4.084, 6.4, 20.765], [5.846, 4.764, 22.697], [0.513, 3.409, 20.641], [9.347, 4.767, 22.7], [5.994, 7.243, 20.267], [2.554, 9.155, 19.23], [4.096, 1.996, 24.451], [0.595, 7.248, 24.461], [4.098, 11.128, 22.98], [6.432, 2.633, 13.529], [7.596, 7.247, 24.456], [2.347, 4.767, 22.695], [9.327, 11.271, 18.923], [7.622, 0.805, 20.874], [4.007, 1.103, 20.652], [6.071, 2.335, 20.454], [0.599, 4.437, 24.51], [4.019, 1.067, 17.205], [5.846, 8.543, 24.087], [0.595, 11.13, 22.981], [0.549, 4.747, 19.002], [7.595, 4.437, 24.512], [8.046, 1.172, 16.182], [0.595, 9.691, 24.51], [9.344, 2.043, 22.5], [2.656, 3.635, 19.224], [4.084, 5.086, 18.532], [7.664, 3.378, 20.613], [0.583, 0.807, 20.877], [9.279, 2.35, 20.278], [9.335, 7.321, 20.306], [9.345, 8.543, 24.087], [9.347, 7.294, 22.503], [4.097, 7.247, 24.459], [5.845, 3.292, 24.086], [5.844, 2.042, 22.5], [0.596, 1.997, 24.453], [2.115, 2.201, 20.451], [7.594, 9.688, 24.511], [9.672, 6.206, 18.662], [5.844, 7.29, 22.503], [5.647, 6.356, 18.516], [9.346, 3.292, 24.086], [2.345, 8.544, 24.09], [7.652, 8.554, 20.417], [7.624, 6.158, 20.85], [0.596, 5.882, 22.988], [5.847, 10.014, 22.695], [4.097, 5.881, 22.985], [7.597, 1.996, 24.457], [0.518, 10.031, 19.304], [7.597, 5.879, 22.985], [2.345, 7.294, 22.506], [2.346, 3.292, 24.083], [7.597, 11.13, 22.983], [4.096, 4.438, 24.51], [0.553, 7.978, 15.925], [1.162, 4.087, 17.197], [0.536, 10.343, 14.725], [-0.169, 5.914, 15.473], [7.342, 9.696, 17.057], [0.702, 6.793, 15.544], [8.681, 2.533, 13.641], [8.067, 10.379, 16.201], [7.635, 2.994, 14.112], [7.504, 3.756, 15.113], [8.814, 9.681, 15.405], [8.954, 6.901, 12.877], [6.28, 5.696, 13.02], [9.774, 3.142, 16.208], [5.959, 2.558, 16.961], [9.431, 8.83, 18.684], [6.458, 6.133, 14.083], [8.639, 7.437, 16.847], [6.622, 6.6, 15.142], [0.52, 8.58, 20.654]]}, "run_times": ["melt and quench of 2 cells with the learned potential PET-MAD, 64 runs (164 atoms): 3,120 to 6,365 s each on 4 vCPUs (AMD EPYC, Intel Xeon).", "r²SCAN relaxation, 126 runs (164 atoms): 110 to 1,113 s each on 16 vCPUs (AMD EPYC, Intel Xeon).", "HSE06 single point, 4 runs (164 atoms): 417 to 576 s each on 16 vCPUs (AMD EPYC)."]}